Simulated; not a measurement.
{"formula": "BaZnBi2", "space_group": "I4/mmm", "property": "surface energy and work function", "of": {"face": "(1 0 3)", "termination": "half a plane of Bi, with Ba at 0.56 Å beneath it as cut"}, "method": {"name": "r²SCAN+rVV10 on a slab", "program": "dft", "known_error": "In our r²SCAN tests, work functions were 0.2 eV too low on average and up to 0.7 (37 faces of 16 crystals), and five elements' mean surface energies within 21% of measurement; compounds' are untested."}, "notes": ["The surface stress is rough: in our test on one face of a metal, it went from 0.8 to 1.9 N/m with the mesh and the thickness.", "The cut leaves half of one plane on each side, and a face that ends in a whole plane can have very different values.", "The slab is bare and stoichiometric. A learned potential (PET-OMat) chose its cut and starting positions, from which r²SCAN+rVV10 relaxed it, with its middle held. A reconstruction may have been missed, and no other thickness was tried.", "The values leave out spin–orbit coupling."], "values": {"surface_energy_J_per_m2": 0.58, "work_function_eV": 3.21, "tensile_surface_stress_averaged_over_directions_N_per_m": 0.3, "outer_atoms_move_out_from_slab_middle_A": {"Bi": 0.0}}, "structure": {"cell": {"a": 4.608, "c": 23.812}, "sites": [["Ba", "4e", 0, 0, 0.1196], ["Zn", "4d", 0, 0.5, 0.25], ["Bi", "4c", 0, 0.5, 0], ["Bi", "4e", 0, 0, 0.3197]], "relaxed_in": "r²SCAN+rVV10", "starting_structure": "a calculated one from the Materials Project", "slab": {"atoms": 48, "thickness_A": 12.0, "surface_cell": {"a": 4.61, "b": 27.53, "gamma": 90.0}}}, "ground_state": {"method": "r²SCAN+rVV10", "program": "dft", "energy_above_hull_meV_per_atom": 1, "magnetic_order": "none"}, "notes_on_the_results": {"notes": ["The cut breaks 9.5 Ba–Bi (3.56 to 3.66 Å), 9.5 Ba–Zn (3.87 Å), 3.2 Bi–Bi (3.26 Å), 3.2 Zn–Bi (2.84 Å) and 3.2 Zn–Zn (3.26 Å) bonds per nm², for the two new faces together.", "Another cut of this face gives 0.57 J/m², as the mean of its two sides."]}, "run_times": {"this_property": ["The learned potential PET-OMat, first guess at the structure, which DFT may not use (8 atoms): 13 s on 4 vCPUs (Intel Xeon).", "The learned potential PET-OMat, screening and relaxations of candidate slabs, 3 runs (at most 112 atoms): from 27 s (1 face) to 4.7 min (14 faces) on 16 vCPUs, summing to 6.1 min.", "r²SCAN+rVV10 relaxation in a fixed cell, 5 runs (cell with vacuum): from 56 s (16 atoms, 32 k-points, 11 steps) to 2.5 min (48 atoms, 16 k-points, 6 steps) on 16 vCPUs (AMD EPYC), summing to 8.0 min.", "r²SCAN+rVV10 single point, 10 runs: from 30 s (16 atoms, 72 k-points, cell with vacuum) to 2.0 min (48 atoms, 24 k-points, cell with vacuum) on 16 vCPUs (AMD EPYC), summing to 9.8 min.", "Together these used 6.4 vCPU-hours.", "These runs were for 5 cuts of its faces together."]}}